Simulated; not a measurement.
{"formula": "LaRh3", "space_group": "R-3m", "property": "relaxed structure and formation energy", "method": {"name": "r²SCAN", "program": "dft", "known_error": "On alloys and other crystals with few anions or none in our tests, it missed measured formation enthalpies by 0.05 eV per atom and volumes by 1.5% on average. Its competing phases and elements may have used one too. Put on one zero, their energies agreed within 0.13 meV per atom in nine of ten, but about one magnetic run in fifty ended in another state."}, "notes": ["A learned potential took the relaxation's first steps, and DFT finished it. No distortion of lower symmetry was looked for, except any that an order of spins or orbitals brings, so the crystal may be unstable against one.", "The hull is built from a list of measured and predicted phases of these elements, in the same method. Most of those were relaxed by a learned potential and then loosely by DFT, which in a few left the potential's cell as it was.", "In our tests the cohesive energies of 22 transition metals missed by 0.4 eV per atom on average, and a compound carries its elements' errors in proportion.", "The states at the Fermi level are averaged over about 0.1 eV.", "A label such as La1 counts that element's sites, in the structure's order.", "The formation energy is relative to double hcp La and fcc Rh."], "structure": {"cell": {"a": 5.318, "c": 26.576}, "sites": [["La", "3a", 0, 0, 0], ["La", "6c", 0, 0, 0.1382], ["Rh", "3b", 0, 0, 0.5], ["Rh", "6c", 0, 0, 0.3324], ["Rh", "18h", 0.1674, 0.8326, 0.2525]], "relaxed_in": "r²SCAN", "before_relaxation": {"source": "a measured one from the Crystallography Open Database", "space_group": "R-3m", "cell": {"a": 5.326, "c": 26.46}, "sites": [["La", "3a", 0, 0, 0], ["La", "6c", 0, 0, 0.1414], ["Rh", "3b", 0, 0, 0.5], ["Rh", "6c", 0, 0, 0.3336], ["Rh", "18h", 0.1665, 0.8335, 0.2504]]}}, "values": {"formation_energy_eV_per_atom": -0.549, "energy_above_hull_meV_per_atom": 0, "cohesive_energy_eV_per_atom": 5.61, "band_gap_eV": 0.0, "states_at_fermi_level_per_eV_per_atom": 0.99, "unenhanced_sommerfeld_coefficient_mJ_per_K2_per_mol_of_atoms": 2.33, "density_g_per_cm3": 10.28, "volume_Å3_per_atom": 18.08, "magnetic_order": "none", "dimensions_of_bonding": 3, "is_polar": false, "nearest_neighbours_Å": {"Rh–Rh": 2.62, "La–Rh": 3.07}, "neighbours": {"La1": "18 Rh (6 at 3.07 and 12 at 3.42 Å) and 2 La at 3.67 Å", "La2": "12 Rh (6 at 3.07, 3 at 3.16 and 3 at 3.41 Å) and 4 La (3 at 3.42 and 1 at 3.67 Å)", "Rh1": "6 Rh at 2.75 Å and 6 La at 3.16 Å [icosahedron]", "Rh2": "9 Rh (3 at 2.62, 3 at 2.66 and 3 at 3.07 Å) and 3 La at 3.07 Å", "Rh3": "7 Rh at 2.62 to 2.75 Å and 5 La (2 at 3.07, 1 at 3.41 and 2 at 3.42 Å) [icosahedron]"}, "lowest_mixture_of_other_formulas": [{"formula": "LaRh2", "space_group": "Fd-3m", "share_of_atoms": 0.75, "formation_energy_eV_per_atom": -0.731, "structure_is_from": "the Materials Project"}, {"formula": "Rh", "share_of_atoms": 0.25}], "energy_above_that_mixture_meV_per_atom": -1}, "measured": ["Measured at an unlisted temperature: a = 5.326 Å and c = 26.460 Å (Transactions of the Metallurgical Society of AIME 245, 1561, 1969; COD 1539391). The relaxed volume is 0.1% larger. In the measured cell, the relaxed fractional coordinates put every atom within 0.09 Å of its measured place.", "Measured on LaRh3 (phase not stated): band gap 0 eV (a metal, no gap).", "Measured on LaRh3 (CeNi3 type, P63/mmc): band gap 0 eV (a metal, no gap).", "Measured: volume 18.06 Å³/atom (diffraction)."], "notes_on_the_results": {"notes": ["Another structure of this formula, one from the Materials Project in space group P6_3/mmc, lies 4 meV per atom below the crystal, which counts as a tie, and has nearly the same volume.", "The relaxed crystal is itself among the listed phases, one from the Materials Project, and the Materials Project or the COD lists a sample in its space group.", "No lower state came from starting with parallel or opposed spins."]}, "run_times": {"relaxation_and_ground_state": ["r²SCAN single point, 18 runs (12 atoms): from 12 s (196 k-points, light settings) to 27 s (196 k-points, spin-polarised, light settings) on 4 vCPUs (AMD EPYC), summing to 5.8 min.", "r²SCAN single point, 3 runs (12 atoms, 196 k-points, spin-polarised, light settings): 23 to 26 s each on 16 vCPUs (AMD EPYC), summing to 72 s.", "r²SCAN relaxation (12 atoms, 196 k-points, 4 steps): 9 s on 16 vCPUs (AMD EPYC).", "r²SCAN single point with band energies (12 atoms, 242 k-points, bands at 150 k-points): 12 s on 16 vCPUs (AMD EPYC).", "Together these used 48 vCPU-minutes."]}}